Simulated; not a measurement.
{"material": "Sn(100) on B₂O₃(01−11) (trigonal boria structure)", "family": "metal films on oxides and halides", "design": {"metal": "Sn(100)", "substrate": "B2O3(01-11)"}, "interface": "Sn(100) on B₂O₃(01−11) (trigonal boria structure)", "metal_structure": "β-tin", "model": "A clean film on a clean face, at 0 K. It is strained to a common cell with at least six of its atoms to a layer, and never to a smaller one or a multiple of that, even where the two lattices match, so it usually meets the face at many different sites. The work of adhesion is the work to part them, or twice the metal's surface energy if that is less. The contact angle follows from it by the Young–Dupré equation.", "method": "r²SCAN+rVV10 with PAW, in the DFT code. The learned potential PET-MAD searched for the face's reconstruction and the film's placing, and DFT relaxed the lowest that it found, with the ceramic's lower half held and the film's outer layers rigid. There is no dipole correction. Each material's crystal, the ceramic's surface energy and the metal's were calculated once beforehand, and aren't among this design's timed runs. The crystals are from the DFT code, and a surface energy whose method isn't given above is from the DFT code.", "check_against_measurements": {"summary": "The work of adhesion was compared with published wetting, mostly read at second hand (Harding 1970, Ogino 1973, Li 1992, Gladkikh 2015, and others). Nearly all is of liquid drops, whose works were divided by 0.78, the median ratio of the liquids' measured tensions to the calculated surface energies. On 46 pairs, changes were 0.73 J/m² off, against 0.84 for predicting none, but changes of substrate alone were no better than predicting none, and Fe, Co and Ni on silica came out about 1 J/m² too low. So the least change is supported only for a change of metal. A single contact angle, fitted to all pairs, does better, at 0.60. Pairs that reacted in the laboratory were left out, though some are allowed here, such as Ti on MgO. The angle was not scored, and the height and the barrier are unchecked. Three pairs that were found later, on Y₂O₃ and BaTiO₃, were missed by 0.4 to 0.6 J/m², and leave those figures nearly as they are. Only 16 of the listed crystals were compared, so the rest are unchecked, as are films of Sb, Bi and compounds.", "properties": {"work of adhesion": {"bar": "missed, with an error in a change of 0.73 J/m² where at most 0.45 was allowed, and 73% of signs right where 80% were needed", "least_change_taken_as_resolved": "0.8 J/m²"}}, "failed": {"a work of adhesion's change between two substrates": "an error in a change of 0.68 J/m², against a bar of 0.45 and 0.60 for predicting no change"}}, "known_limit": "The work to part is the strained film's, while the metal's surface energy is the unstrained one. The contact angle, the cap on the work of adhesion and any interface energy therefore mix the two, and may be biased where the strain changes the film's area by over 5%, as it does in this cell. The size of that bias wasn't calculated.", "warnings": ["To fit the cell, the film is strained by over 7% in one direction, far more than a thick film would hold. The work to part is that strained film's, while the metal's surface energy, which sets the contact angle and caps the work of adhesion, is the unstrained one."], "work_of_adhesion_J_per_m2": 0.24, "work_to_part_J_per_m2": 0.24, "work_to_part_before_sides_relax_J_per_m2": 0.24, "work_to_part_by_PET_MAD_J_per_m2": 0.07, "given_back_as_sides_relax_J_per_m2": {"film": 0.0, "ceramic": 0.0}, "contact_angle_degrees": null, "metal_surface_energy_J_per_m2": 0.59, "ceramic_surface_energy_mean_of_both_faces_J_per_m2": 0.57, "first_layer_above_highest_ceramic_atom_angstrom": 3.0, "first_layer_to_nearest_ceramic_atom": {"Sn–O": {"least_angstrom": 3.14, "mean_angstrom": 3.63, "film_atoms": 12, "film_atoms_near_the_least": 4, "near_means_within_angstrom": 0.35}, "Sn–B": {"least_angstrom": 3.65, "mean_angstrom": 4.01, "film_atoms": 12, "film_atoms_near_the_least": 5, "near_means_within_angstrom": 0.35}}, "in_the_top_angstrom_of_a_cell_of_the_bare_face": "4 O and 3 B", "area_angstrom2": 117.2, "film_principal_strains": [0.0752, -0.0187], "angle_as_laid_between_film_shortest_in_plane_bond_and_face_shortest_repeat_degrees": 0.0, "k_mesh": [3, 2, 1], "electron_barrier_with_HSE06_edges_eV": 2.89, "ceramic_HSE06_gap_on_its_mesh_eV": 8.52, "barrier_range_over_the_middle_atoms_eV": 0.3, "barrier_definition": "The bulk's HSE06 conduction edge, lined up on the electrostatic potential at the slab's middle atoms, less the slab's r²SCAN+rVV10 Fermi level. The range is the span of those atoms' line-ups. That span is between single sites of a thin, relaxed slab, and isn't the mean's error. In 173 test designs the innermost atoms alone moved the mean by at most about 0.25 eV.", "crystals": ["B₂O₃ is indexed in P3121, with a = 4.324 Å, c = 8.221 Å, as DFT relaxed it. It started from the Crystallography Open Database's entry 1510796, which PET-MAD relaxed first."], "structure_relaxed_by_PET_MAD": {"cell_angstrom": [[2.162, 9.034, 0.0], [-12.971, 0.0, 0.0], [0.0, 0.0, 32.363]], "elements": ["O", "O", "O", "B", "B", "B", "O", "O", "O", "O", "O", "O", "B", "B", "B", "O", "O", "O", "B", "B", "B", "O", "O", "O", "B", "B", "B", "O", "O", "O", "B", "B", "B", "O", "O", "O", "O", "O", "O", "B", "B", "B", "O", "O", "O", "O", "O", "O", "B", "B", "B", "O", "O", "O", "O", "O", "O", "B", "B", "B", "O", "O", "O", "B", "B", "B", "O", "O", "O", "B", "B", "B", "O", "O", "O", "B", "B", "B", "O", "O", "O", "O", "O", "O", "B", "B", "B", "O", "O", "O", "O", "O", "O", "B", "B", "B", "O", "O", "O", "O", "O", "O", "B", "B", "B", "O", "O", "O", "B", "B", "B", "O", "O", "O", "B", "B", "B", "O", "O", "O", "B", "B", "B", "O", "O", "O", "O", "O", "O", "B", "B", "B", "O", "O", "O", "Sn", "Sn", "Sn", "Sn", "Sn", "Sn", "Sn", "Sn", "Sn", "Sn", "Sn", "Sn", "Sn", "Sn", "Sn", "Sn", "Sn", "Sn", "Sn", "Sn", "Sn", "Sn", "Sn", "Sn", "Sn", "Sn", "Sn", "Sn", "Sn", "Sn", "Sn", "Sn", "Sn", "Sn", "Sn", "Sn", "Sn", "Sn", "Sn", "Sn", "Sn", "Sn", "Sn", "Sn", "Sn", "Sn", "Sn", "Sn"], "positions_angstrom": [[-6.876, 1.654, 5.5], [-2.552, 1.654, 5.5], [-11.2, 1.654, 5.5], [-6.295, 0.506, 5.929], [-1.971, 0.506, 5.929], [-10.619, 0.506, 5.929], [-9.105, 8.329, 5.776], [-4.781, 8.329, 5.776], [-0.458, 8.329, 5.776], [-8.33, 3.383, 6.043], [-4.006, 3.383, 6.043], [0.318, 3.383, 6.043], [-7.436, 2.461, 6.46], [-3.112, 2.461, 6.46], [-11.76, 2.461, 6.46], [-5.858, 4.724, 6.381], [-1.534, 4.724, 6.381], [-10.182, 4.724, 6.381], [-8.817, 4.572, 6.436], [-4.493, 4.572, 6.436], [-0.169, 4.572, 6.436], [-5.186, 0.568, 6.755], [-0.862, 0.568, 6.755], [-9.51, 0.568, 6.755], [-6.646, 5.764, 6.763], [-2.322, 5.764, 6.763], [-10.969, 5.764, 6.763], [-8.018, 5.652, 6.752], [-3.695, 5.652, 6.752], [0.629, 5.652, 6.752], [-9.37, 7.736, 6.985], [-5.046, 7.736, 6.985], [-0.722, 7.736, 6.985], [-6.144, 6.954, 7.182], [-1.82, 6.954, 7.182], [-10.468, 6.954, 7.182], [-7.13, 2.213, 7.79], [-2.806, 2.213, 7.79], [-11.453, 2.213, 7.79], [-5.494, 0.044, 7.98], [-1.17, 0.044, 7.98], [-9.818, 0.044, 7.98], [-8.699, 8.184, 8.108], [-4.375, 8.184, 8.108], [-0.051, 8.184, 8.108], [-8.79, 3.432, 8.932], [-4.467, 3.432, 8.932], [-0.143, 3.432, 8.932], [-7.719, 2.578, 8.971], [-3.395, 2.578, 8.971], [-12.043, 2.578, 8.971], [-4.79, 0.453, 9.068], [-0.466, 0.453, 9.068], [-9.113, 0.453, 9.068], [-6.159, 4.891, 9.532], [-1.835, 4.891, 9.532], [-10.483, 4.891, 9.532], [-9.447, 4.095, 9.93], [-5.123, 4.095, 9.93], [-0.8, 4.095, 9.93], [-8.012, 6.233, 9.938], [-3.688, 6.233, 9.938], [0.635, 6.233, 9.938], [-6.65, 6.078, 9.995], [-2.326, 6.078, 9.995], [-10.973, 6.078, 9.995], [-7.139, 2.162, 10.154], [-2.815, 2.162, 10.154], [-11.463, 2.162, 10.154], [-8.81, 7.299, 10.255], [-4.486, 7.298, 10.259], [-0.162, 7.298, 10.258], [-10.174, 7.144, 10.326], [-5.849, 7.142, 10.33], [-1.526, 7.143, 10.328], [-5.088, 0.193, 10.387], [-0.766, 0.194, 10.386], [-9.414, 0.195, 10.386], [-8.305, 8.457, 10.789], [-3.979, 8.456, 10.792], [0.343, 8.457, 10.79], [-9.11, 3.88, 11.244], [-4.787, 3.881, 11.244], [-0.463, 3.881, 11.244], [-7.694, 1.719, 11.332], [-3.369, 1.719, 11.332], [-12.02, 1.721, 11.332], [-8.749, 0.851, 11.386], [-4.423, 0.849, 11.387], [-0.103, 0.852, 11.386], [-6.514, 5.192, 12.237], [-2.19, 5.195, 12.234], [-10.836, 5.198, 12.231], [-5.48, 4.285, 12.33], [-1.157, 4.287, 12.328], [-9.805, 4.286, 12.327], [-7.107, 2.084, 12.526], [-2.782, 2.087, 12.526], [-11.437, 2.09, 12.527], [-8.288, 6.386, 13.198], [-3.96, 6.395, 13.193], [0.362, 6.396, 13.188], [-7.184, 5.611, 13.364], [-2.856, 5.62, 13.361], [-11.504, 5.622, 13.357], [-10.156, 7.697, 13.607], [-5.83, 7.699, 13.611], [-1.506, 7.704, 13.607], [-8.782, 7.586, 13.582], [-4.457, 7.588, 13.595], [-0.133, 7.586, 13.603], [-9.497, 3.738, 13.548], [-5.166, 3.74, 13.551], [-0.844, 3.744, 13.551], [-6.632, 8.779, 13.895], [-2.307, 8.783, 13.903], [2.018, 8.774, 13.917], [-7.994, 8.636, 13.938], [-3.669, 8.632, 13.973], [0.657, 8.619, 14.004], [-7.405, 1.841, 13.848], [-3.086, 1.85, 13.846], [-11.735, 1.844, 13.848], [-8.306, 0.936, 14.297], [-3.982, 0.941, 14.298], [-12.628, 0.935, 14.302], [-6.918, 4.994, 14.571], [-2.585, 5.01, 14.571], [-11.237, 5.007, 14.566], [-6.262, 3.79, 14.384], [-1.94, 3.802, 14.383], [-10.591, 3.798, 14.38], [-6.832, 2.637, 14.826], [-2.518, 2.652, 14.823], [-11.167, 2.648, 14.825], [-9.122, 10.953, 18.143], [-15.952, 9.448, 18.171], [-9.829, 7.954, 18.255], [-16.666, 6.442, 18.224], [-8.399, 13.972, 18.214], [-15.225, 12.46, 18.204], [-12.179, 11.707, 18.209], [-6.04, 10.209, 18.165], [-12.883, 8.694, 18.23], [-6.761, 7.191, 18.247], [-11.456, 14.72, 18.222], [-5.329, 13.225, 18.202], [-11.783, 13.344, 20.964], [-5.659, 11.842, 20.949], [-12.51, 10.338, 20.968], [-6.381, 8.844, 20.944], [-13.235, 7.323, 20.97], [-7.101, 5.816, 20.979], [-8.789, 12.322, 20.934], [-15.636, 10.82, 20.938], [-9.504, 9.334, 20.969], [-16.353, 7.821, 20.956], [-10.228, 6.302, 20.976], [-14.912, 13.834, 20.959], [-9.022, 11.336, 23.93], [-15.868, 9.83, 23.93], [-9.743, 8.324, 23.93], [-16.589, 6.819, 23.93], [-8.301, 14.347, 23.93], [-15.148, 12.841, 23.93], [-12.265, 11.336, 23.93], [-6.14, 9.83, 23.93], [-12.986, 8.324, 23.93], [-6.86, 6.819, 23.93], [-11.544, 14.347, 23.93], [-5.419, 12.841, 23.93], [-11.724, 13.594, 26.863], [-5.599, 12.088, 26.863], [-12.445, 10.583, 26.863], [-6.32, 9.077, 26.863], [-13.166, 7.572, 26.863], [-7.04, 6.066, 26.863], [-8.842, 12.088, 26.863], [-15.688, 10.583, 26.863], [-9.563, 9.077, 26.863], [-16.409, 7.572, 26.863], [-10.283, 6.066, 26.863], [-14.968, 13.594, 26.863]]}, "structure_relaxed_by_DFT": {"cell_angstrom": [[2.162, 9.034, 0.0], [-12.971, 0.0, 0.0], [0.0, 0.0, 32.363]], "elements": ["O", "O", "O", "B", "B", "B", "O", "O", "O", "O", "O", "O", "B", "B", "B", "O", "O", "O", "B", "B", "B", "O", "O", "O", "B", "B", "B", "O", "O", "O", "B", "B", "B", "O", "O", "O", "O", "O", "O", "B", "B", "B", "O", "O", "O", "O", "O", "O", "B", "B", "B", "O", "O", "O", "O", "O", "O", "B", "B", "B", "O", "O", "O", "B", "B", "B", "O", "O", "O", "B", "B", "B", "O", "O", "O", "B", "B", "B", "O", "O", "O", "O", "O", "O", "B", "B", "B", "O", "O", "O", "O", "O", "O", "B", "B", "B", "O", "O", "O", "O", "O", "O", "B", "B", "B", "O", "O", "O", "B", "B", "B", "O", "O", "O", "B", "B", "B", "O", "O", "O", "B", "B", "B", "O", "O", "O", "O", "O", "O", "B", "B", "B", "O", "O", "O", "Sn", "Sn", "Sn", "Sn", "Sn", "Sn", "Sn", "Sn", "Sn", "Sn", "Sn", "Sn", "Sn", "Sn", "Sn", "Sn", "Sn", "Sn", "Sn", "Sn", "Sn", "Sn", "Sn", "Sn", "Sn", "Sn", "Sn", "Sn", "Sn", "Sn", "Sn", "Sn", "Sn", "Sn", "Sn", "Sn", "Sn", "Sn", "Sn", "Sn", "Sn", "Sn", "Sn", "Sn", "Sn", "Sn", "Sn", "Sn"], "positions_angstrom": [[-6.876, 1.654, 5.5], [-2.552, 1.654, 5.5], [-11.2, 1.654, 5.5], [-6.295, 0.506, 5.929], [-1.971, 0.506, 5.929], [-10.619, 0.506, 5.929], [-9.105, 8.329, 5.776], [-4.781, 8.329, 5.776], [-0.458, 8.329, 5.776], [-8.33, 3.383, 6.043], [-4.006, 3.383, 6.043], [0.318, 3.383, 6.043], [-7.436, 2.461, 6.46], [-3.112, 2.461, 6.46], [-11.76, 2.461, 6.46], [-5.858, 4.724, 6.381], [-1.534, 4.724, 6.381], [-10.182, 4.724, 6.381], [-8.817, 4.572, 6.436], [-4.493, 4.572, 6.436], [-0.169, 4.572, 6.436], [-5.186, 0.568, 6.755], [-0.862, 0.568, 6.755], [-9.51, 0.568, 6.755], [-6.646, 5.764, 6.763], [-2.322, 5.764, 6.763], [-10.969, 5.764, 6.763], [-8.018, 5.652, 6.752], [-3.695, 5.652, 6.752], [0.629, 5.652, 6.752], [-9.37, 7.736, 6.985], [-5.046, 7.736, 6.985], [-0.722, 7.736, 6.985], [-6.144, 6.954, 7.182], [-1.82, 6.954, 7.182], [-10.468, 6.954, 7.182], [-7.13, 2.213, 7.79], [-2.806, 2.213, 7.79], [-11.453, 2.213, 7.79], [-5.494, 0.044, 7.98], [-1.17, 0.044, 7.98], [-9.818, 0.044, 7.98], [-8.699, 8.184, 8.108], [-4.375, 8.184, 8.108], [-0.051, 8.184, 8.108], [-8.79, 3.432, 8.932], [-4.467, 3.432, 8.932], [-0.143, 3.432, 8.932], [-7.719, 2.578, 8.971], [-3.395, 2.578, 8.971], [-12.043, 2.578, 8.971], [-4.79, 0.453, 9.068], [-0.466, 0.453, 9.068], [-9.113, 0.453, 9.068], [-6.159, 4.891, 9.532], [-1.835, 4.891, 9.532], [-10.483, 4.891, 9.532], [-9.447, 4.095, 9.93], [-5.123, 4.095, 9.93], [-0.8, 4.095, 9.93], [-8.012, 6.233, 9.938], [-3.688, 6.233, 9.938], [0.635, 6.233, 9.938], [-6.65, 6.078, 9.995], [-2.326, 6.078, 9.995], [-10.973, 6.078, 9.995], [-7.139, 2.162, 10.154], [-2.815, 2.162, 10.154], [-11.463, 2.162, 10.154], [-8.81, 7.298, 10.267], [-4.486, 7.297, 10.269], [-0.162, 7.298, 10.269], [-10.175, 7.15, 10.312], [-5.851, 7.148, 10.316], [-1.527, 7.149, 10.315], [-5.094, 0.201, 10.391], [-0.77, 0.201, 10.391], [-9.417, 0.201, 10.392], [-8.307, 8.46, 10.787], [-3.984, 8.461, 10.787], [0.34, 8.461, 10.787], [-9.107, 3.879, 11.239], [-4.785, 3.879, 11.239], [-0.462, 3.879, 11.239], [-7.699, 1.733, 11.336], [-3.376, 1.733, 11.335], [-12.025, 1.734, 11.336], [-8.756, 0.863, 11.386], [-4.433, 0.863, 11.385], [-0.109, 0.863, 11.385], [-6.512, 5.208, 12.206], [-2.193, 5.208, 12.199], [-10.834, 5.215, 12.19], [-5.478, 4.303, 12.327], [-1.159, 4.304, 12.326], [-9.802, 4.308, 12.323], [-7.109, 2.11, 12.514], [-2.786, 2.108, 12.512], [-11.438, 2.112, 12.515], [-8.29, 6.423, 13.147], [-3.971, 6.426, 13.132], [0.354, 6.432, 13.113], [-7.186, 5.646, 13.333], [-2.871, 5.648, 13.323], [-11.52, 5.653, 13.309], [-10.17, 7.718, 13.583], [-5.848, 7.714, 13.601], [-1.524, 7.716, 13.589], [-8.795, 7.607, 13.578], [-4.475, 7.604, 13.584], [-0.15, 7.608, 13.571], [-9.498, 3.781, 13.549], [-5.163, 3.773, 13.549], [-0.848, 3.778, 13.55], [-6.646, 8.798, 13.905], [-2.323, 8.795, 13.904], [2.002, 8.797, 13.903], [-8.011, 8.652, 13.957], [-3.687, 8.643, 13.971], [0.638, 8.645, 13.964], [-7.416, 1.871, 13.841], [-3.101, 1.872, 13.838], [-11.749, 1.872, 13.841], [-8.322, 0.964, 14.27], [-4.002, 0.962, 14.267], [-12.647, 0.963, 14.274], [-6.923, 5.037, 14.534], [-2.613, 5.043, 14.527], [-11.273, 5.043, 14.512], [-6.263, 3.832, 14.385], [-1.952, 3.839, 14.381], [-10.605, 3.842, 14.374], [-6.851, 2.677, 14.798], [-2.542, 2.684, 14.793], [-11.185, 2.686, 14.797], [-9.13, 10.931, 17.83], [-15.968, 9.456, 17.772], [-9.84, 7.94, 17.761], [-16.694, 6.444, 17.754], [-8.404, 13.964, 17.86], [-15.236, 12.464, 17.783], [-12.156, 11.731, 17.842], [-6.045, 10.235, 17.794], [-12.9, 8.723, 17.757], [-6.762, 7.227, 17.777], [-11.45, 14.738, 17.737], [-5.352, 13.256, 17.863], [-11.79, 13.344, 20.547], [-5.677, 11.8, 20.595], [-12.512, 10.308, 20.591], [-6.392, 8.8, 20.544], [-13.239, 7.314, 20.513], [-7.114, 5.8, 20.58], [-8.775, 12.376, 20.608], [-15.626, 10.856, 20.556], [-9.496, 9.351, 20.559], [-16.351, 7.841, 20.534], [-10.216, 6.364, 20.568], [-14.915, 13.871, 20.539], [-9.027, 11.34, 23.483], [-15.873, 9.834, 23.483], [-9.748, 8.328, 23.483], [-16.594, 6.822, 23.483], [-8.306, 14.351, 23.483], [-15.152, 12.845, 23.483], [-12.27, 11.34, 23.483], [-6.144, 9.834, 23.483], [-12.99, 8.328, 23.483], [-6.865, 6.822, 23.483], [-11.549, 14.351, 23.483], [-5.424, 12.845, 23.483], [-11.729, 13.598, 26.417], [-5.604, 12.092, 26.417], [-12.45, 10.587, 26.417], [-6.324, 9.081, 26.417], [-13.171, 7.575, 26.417], [-7.045, 6.07, 26.417], [-8.847, 12.092, 26.417], [-15.693, 10.587, 26.417], [-9.568, 9.081, 26.417], [-16.414, 7.575, 26.417], [-10.288, 6.07, 26.417], [-14.972, 13.598, 26.417]]}, "notes_on_the_results": {"why_null": "Values of contact_angle_degrees that aren't known to be sound are left out."}, "run_times": ["search of a film's placings with PET-MAD (183 atoms): 150 s on 16 vCPUs (AMD EPYC).", "r²SCAN+rVV10 relaxation of a slab, 5 runs (48 to 183 atoms): 39 to 302 s each on 16 vCPUs (AMD EPYC, Intel Xeon).", "r²SCAN+rVV10 relaxation of a joined cell (183 atoms): 414 s on 16 vCPUs (AMD EPYC).", "r²SCAN+rVV10 relaxation of a bare slab, 2 runs (135 atoms): 88 to 106 s each on 16 vCPUs (AMD EPYC).", "r²SCAN+rVV10 relaxation of a bare film in the DFT code, 2 runs (48 atoms): 65 to 206 s each on 16 vCPUs (AMD EPYC, Intel Xeon).", "r²SCAN+rVV10 single point of a crystal (15 atoms): 7 s on 16 vCPUs (Intel Xeon).", "HSE06 single point of a crystal (15 atoms): 15 s on 16 vCPUs (AMD EPYC).", "r²SCAN+rVV10 single point of a joined cell (183 atoms): 62 s on 16 vCPUs (AMD EPYC)."]}